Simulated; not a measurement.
{"formula": "La4IrSn8", "space_group": "Pmm2", "property": "Mössbauer parameters", "of": {"nucleus": "119Sn"}, "method": {"name": "r²SCAN", "program": "dft", "known_error": "In our tests its isomer shifts missed 27 measured ones by 0.12 mm/s on average, and its splittings were typically a quarter off, and too large for tin(II)."}, "notes": ["The parameters are for atoms at rest. Velocities are for the γ ray of 23.87 keV. The splitting has the sign of eQVzz, for the excited level's tabulated quadrupole moment Q of −132 mb (Stone, IAEA, INDC(NDS)-0833, 2021). A site's number counts its element's sites in the structure's order.", "The isomer shift is against CaSnO₃ or SnO₂, from the density at the nucleus by a straight line that is fitted to the measured shifts of 27 sites. How well it ranks similar crystals hasn't been tested.", "Spin–orbit coupling is left out, which can move the gradients at and beside Ir and Sn. In our tests it moved some heavy elements' by next to nothing, and Bi's in Bi₂Se₃ by over half.", "Where the asymmetry is near 1, the signs and Vzz's axis say little."], "structure": {"cell": {"a": 4.511, "b": 4.596, "c": 17.924}, "sites": [["La", "1a", 0, 0, 0], ["La", "1b", 0, 0.5, 0.4958], ["La", "1c", 0.5, 0, 0.2057], ["La", "1d", 0.5, 0.5, 0.7112], ["Ir", "1a", 0, 0, 0.7899], ["Sn", "1a", 0, 0, 0.353], ["Sn", "1a", 0, 0, 0.6454], ["Sn", "1b", 0, 0.5, 0.1568], ["Sn", "1b", 0, 0.5, 0.8651], ["Sn", "1c", 0.5, 0, 0.5427], ["Sn", "1c", 0.5, 0, 0.8655], ["Sn", "1d", 0.5, 0.5, 0.0496], ["Sn", "1d", 0.5, 0.5, 0.3486]], "relaxed_in": "r²SCAN", "starting_structure": "a calculated one from the Alexandria database"}, "values": {"sites": {"Sn1": {"isomer_shift_mm_per_s": 2.26, "quadrupole_splitting_mm_per_s": 1.82, "Vzz_1e21_V_per_m2": -21.9, "asymmetry": 0.04, "Vzz_axis": "along c"}, "Sn2": {"isomer_shift_mm_per_s": 1.81, "quadrupole_splitting_mm_per_s": -0.66, "Vzz_1e21_V_per_m2": 7.98, "asymmetry": 0.17, "Vzz_axis": "along a"}, "Sn3": {"isomer_shift_mm_per_s": 2.23, "quadrupole_splitting_mm_per_s": 1.6, "Vzz_1e21_V_per_m2": -18.0, "asymmetry": 0.67, "Vzz_axis": "along b"}, "Sn4": {"isomer_shift_mm_per_s": 1.95, "quadrupole_splitting_mm_per_s": -2.27, "Vzz_1e21_V_per_m2": 26.4, "asymmetry": 0.47, "Vzz_axis": "along a"}, "Sn5": {"isomer_shift_mm_per_s": 2.24, "quadrupole_splitting_mm_per_s": 1.55, "Vzz_1e21_V_per_m2": -18.4, "asymmetry": 0.33, "Vzz_axis": "along b"}, "Sn6": {"isomer_shift_mm_per_s": 1.96, "quadrupole_splitting_mm_per_s": -2.42, "Vzz_1e21_V_per_m2": 28.9, "asymmetry": 0.26, "Vzz_axis": "along b"}, "Sn7": {"isomer_shift_mm_per_s": 2.17, "quadrupole_splitting_mm_per_s": 1.48, "Vzz_1e21_V_per_m2": -16.0, "asymmetry": 0.85, "Vzz_axis": "along b"}, "Sn8": {"isomer_shift_mm_per_s": 2.25, "quadrupole_splitting_mm_per_s": 1.99, "Vzz_1e21_V_per_m2": -24.0, "asymmetry": 0.05, "Vzz_axis": "along c"}}, "mean_isomer_shift_mm_per_s": 2.11}, "ground_state": {"method": "r²SCAN", "program": "dft", "energy_above_hull_meV_per_atom": 43, "magnetic_order": "none"}, "notes_on_the_results": {"notes": ["By Löwdin's projections, Sn4's valence shell holds 1.41 s and 2.70 p electrons, of which the p orbital along the axis of Vzz holds 0.74 electrons, and the two across it 0.98 each on average; Sn6's valence shell holds 1.40 s and 2.68 p electrons, of which the p orbital along the axis of Vzz holds 0.73 electrons, and the two across it 0.97 each on average; Sn8's valence shell holds 1.49 s and 2.62 p electrons, of which the p orbital along the axis of Vzz holds 1.07 electrons, and the two across it 0.77 each on average. These counts move charge from anions to cations, so they compare only between sites with like neighbours, and to about 0.03 electron. In our tests such counts followed large changes of a gradient, but not always those of about 10%. In a few test crystals an s electron was worth about +3.6 mm/s of shift, and a p electron −0.4."]}, "run_times": {"this_property": ["r²SCAN single point with electric field gradients, 2 runs (13 atoms): 27 s (224 k-points) and 37 s (504 k-points) on 16 vCPUs (AMD EPYC).", "r²SCAN single point (13 atoms, 224 k-points): 33 s on 16 vCPUs (AMD EPYC).", "Together these used 26 vCPU-minutes."]}}